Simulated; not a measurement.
{"formula": "La5Sb2Te2", "space_group": "Cmce", "property": "Mössbauer parameters", "of": {"nucleus": "121Sb"}, "method": {"name": "r²SCAN+rVV10", "program": "dft", "known_error": "In our tests its isomer shifts missed 16 measured ones by 0.5 mm/s on average, and its quadrupole couplings missed 83 measured ones of various elements, three of them Sb's, by 10% in the median."}, "notes": ["The parameters are for atoms at rest. Velocities are for the γ ray of 37.13 keV. The coupling is eQVzz, for the ground level's tabulated quadrupole moment Q of −543 mb (Stone, IAEA, INDC(NDS)-0833, 2021).", "The hyperfine field rests on the calculated magnetic order, leaves out its orbital and dipolar parts, and isn't given as a value. At Sb in Pd₂MnSb it was 15% too large (Phys. Rev. C 13, OSTI 7362589).", "The isomer shift is against InSb, from the density at the nucleus by a straight line that is fitted to the measured shifts of 16 sites. In our tests that line put InSb itself at +0.47 mm/s, and not at zero. How well it ranks similar crystals hasn't been tested.", "Spin–orbit coupling is left out, which can move the gradients at and beside Sb and Te. In our tests it moved some heavy elements' by next to nothing, and Bi's in Bi₂Se₃ by over half.", "The gradients are those of the magnetic state, whose order, uneven filling of the orbitals or slight distortion can give a site a gradient or an asymmetry that the structure's symmetry forbids."], "caution": "The crystal's structure or ground state is in some doubt; see the notes after the results.", "structure": {"cell": {"a": 16.21, "b": 8.492, "c": 8.536}, "sites": [["La", "4a", 0, 0, 0], ["La", "16g", 0.1343, 0.1587, 0.3427], ["Sb", "8f", 0, 0.1436, 0.6433], ["Te", "8d", 0.1988, 0, 0]], "relaxed_in": "r²SCAN+rVV10", "starting_structure": "a calculated one from the Alexandria database"}, "values": {"sites": {"Sb": {"isomer_shift_mm_per_s": 1.25, "quadrupole_coupling_mm_per_s": 2.34, "Vzz_1e21_V_per_m2": -5.34, "asymmetry": 0.15, "Vzz_axis": "at 88° to its shortest bond (to La)", "contact_hyperfine_field_T": null}}}, "ground_state": {"method": "r²SCAN+rVV10", "program": "dft", "energy_above_hull_meV_per_atom": 80, "magnetic_order": "ferromagnetic", "kind_of_order_is_decided_in_this_method": false}, "notes_on_the_results": {"notes": ["At Sb the calculation gives a contact hyperfine field of −2.1 T, counted as positive along the crystal's net spin moment.", "By Löwdin's projections, Sb's valence shell holds 1.50 s and 3.71 p electrons, of which the p orbital along the axis of Vzz holds 1.26 electrons, and the two across it 1.22 each on average. These counts move charge from anions to cations, so they compare only between sites with like neighbours, and to about 0.03 electron. In our tests an imbalance of under 0.2 electron followed the gradient poorly. In a few test crystals an s electron was worth about −19 mm/s of shift, and a p electron +1.", "The remaining notes are on the crystal's structure and ground state.", "The magnetic order is undecided, since the lowest states are too close to rank with confidence. DFT often gives a metal weak moments that the real one lacks, so this one's may not be real."]}, "run_times": {"this_property": ["r²SCAN+rVV10 single point with electric field gradients, 2 runs (18 atoms, spin-polarised): 1.8 min (144 k-points) and 3.3 min (320 k-points) on 16 vCPUs (Intel Xeon).", "r²SCAN+rVV10 single point (18 atoms, 144 k-points, spin-polarised): 2.7 min on 16 vCPUs (Intel Xeon).", "Together these used 2.1 vCPU-hours."]}}